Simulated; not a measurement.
{"formula": "ScGaO3", "space_group": "P6_3/mmc", "property": "spin–orbit splittings at the band edges", "method": {"name": "r²SCAN with spin–orbit coupling", "program": "dft", "known_error": "In our tests on 11 semiconductors with no atom heavier than tellurium, r²SCAN's split-off energies were typically 5% under the measured ones (in Carrier and Wei, arXiv:cond-mat/0403409), while its gaps are usually too narrow, and its spin splittings have had only one test against measurement (Sakano et al., arXiv:1205.3005)."}, "notes": ["The bands, and so the gap, were made self-consistent with spin–orbit coupling, with no atom moved.", "The crystal has an inversion, which with time reversal keeps every level twofold, so no band's spins are split.", "The remaining notes are on the crystal's structure and ground state.", "The gap in r²SCAN is typically 20 to 30% too narrow, by our tests."], "caution": "The crystal's structure or ground state is in some doubt; see the notes after the results.", "structure": {"cell": {"a": 3.286, "c": 11.755}, "sites": [["Sc", "2a", 0, 0, 0], ["Ga", "2c", "1/3", "2/3", 0.25], ["O", "2b", 0, 0, 0.25], ["O", "4f", "1/3", "2/3", 0.0841]], "relaxed_in": "r²SCAN", "starting_structure": "a calculated one from the Alexandria database"}, "values": {"r²SCAN_gap_without_the_coupling_eV": 3.55, "r²SCAN_gap_with_the_coupling_eV": 3.55, "valence_top_at": "K", "conduction_bottom_at": "Γ", "valence_spin_splitting_meV": 0, "valence_spin_splitting_coefficient_α_eV_Å": 0, "conduction_spin_splitting_meV": 0, "conduction_spin_splitting_coefficient_α_eV_Å": 0}, "ground_state": {"method": "r²SCAN", "program": "dft", "energy_above_hull_meV_per_atom": 14, "magnetic_order": "none"}, "notes_on_the_results": {"notes": ["Without the coupling, neither edge is a threefold level that lies clear of the other bands, so no split-off energy is given.", "The remaining notes are on the crystal's structure and ground state.", "The crystal lies 14 meV per atom above another structure of this formula, one from the Materials Project in space group P6_3cm."]}, "run_times": {"this_property": ["r²SCAN+SOC single point with band energies (10 atoms, 98 k-points, with a search for the band edges over many further k-points): 7 s on 16 vCPUs (AMD EPYC)."]}}